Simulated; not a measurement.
{"material": "amorphous SiO₂/largely crystalline HfO₂ with an oxide layer of 50% Ge and 50% Rb, at 3.6×10¹⁴ cations/cm²", "family": "thinner and thicker dipole layers between amorphous silica and largely crystalline hafnia", "design": {"dopant": "Rb", "codopant": "Ge", "share": 50, "cations": 4}, "added_cations_1e14_per_cm2": {"Ge": 1.81, "Rb": 1.81}, "method": "Learned potentials made this structure. NEP89 quenched the two films, and PET-MAD relaxed them, and then, with every mass set to 25 u, melted the middle of the stack at 5000 K, held it at 3200 K for 4.5 ps, cooled it to 1400 K in 9 ps and then to 100 K, and relaxed it. r²SCAN at 500 eV (PAW, Γ point, dipole correction) then relaxed it for up to 12 steps, towards 0.12 eV/Å. Atoms tagged 0 stayed where the potentials put them, and those tagged 2 moved as one body. The undoped stacks' and crystalline oxides' values were calculated beforehand in the DFT code, with the same PAW files. A threshold shift is the vacuum step of a blank, which is the same stack with a layer of HfO₂, less this stack's. The blank's layer has as many cations as this one. What HSE06 adds to the blank is taken from a blank with eight. No cell was tested for whether bonds still join the silica to the hafnia.", "check_against_measurements": "At this dose the method failed its check. With La, Al and Y, mean shifts from the blank were 0.165 V off, where predicting no shift gives 0.166, though the three came out in the measured order. From the stack with no layer, which wasn't the check's zero, they were 0.05 V off. The measured values were interpolated or scaled from other doses, and the other elements and quantities are unchecked at this one. No measured shift was compared for Ge. No measured shift was compared for Rb.", "limits": "There is no silicon channel, gate metal or fixed charge, and the layer was put at the interface by hand. The potentials have no explicit long-range electrostatics. PET-MAD's energies favour large dipoles more than r²SCAN's do, so it probably exaggerates differences between layers. The slab's free faces can set its gap. The melt's height is fixed by an assumed volume for each oxide, which the added thickness mostly repeats.", "note": "This is one small glass. Its step scatters from glass to glass by 0.6 to 1.2 V, depending on the layer, so only the mean of many is a prediction. A state's shares are as the DFT code divides it among the atoms, and another division would give other shares.", "zero_of_the_shifts": "The blank only adds HfO₂ to HfO₂, which should shift nothing, yet its vacuum step lies 0.21 ± 0.05 V from that of the stack with no layer, for an unknown cause. So the zero of these shifts is unsure by about that much, and those from the blank were mostly more negative than the measured ones.", "threshold_shift_of_all_cells_V": {"mean": -0.811, "standard_error": 0.086, "cells": 125, "mean_from_the_stack_with_no_layer": -0.596}, "r2SCAN": {"vacuum_step_hafnia_less_silica_eV": -0.39, "slab_gap_eV": 4.213, "highest_filled_state_shares": {"O": 0.95, "Si": 0.0, "Hf": 0.05, "Rb": 0.0, "Ge": 0.0}, "lowest_empty_state_shares": {"O": 0.58, "Si": 0.09, "Hf": 0.28, "Rb": 0.02, "Ge": 0.03}, "threshold_shift_V": -0.953, "largest_force_left_eV_per_angstrom": 0.086, "dopants": {"Ge": {"effective_coordination_number": 3.97, "oxygen_bond_angstrom": 1.742, "share_of_its_oxygens_on_Si": 0.5, "share_of_its_oxygens_on_Hf": 0.5}, "Rb": {"effective_coordination_number": 6.21, "oxygen_bond_angstrom": 2.958, "share_of_its_oxygens_on_Si": 0.69, "share_of_its_oxygens_on_Hf": 0.62}}, "Si_O_Si_bridges": 42, "oxygens_on_one_Si": 12, "O_O_bonds": 0}, "structure_from_the_learned_potentials": {"cell_angstrom": [10.5, 10.5, 28.0], "elements": "O O O O O Si Si O Si Si Si O Si Si O O O Si O Si Si O O Si Si Si O O O O O Si O O O O O O O O Si O O O Si O O O O O O O O Si O O O Si Si O Si Si Si O Si O Si O O O O O Hf O O O Hf O Hf O O O O O O O Hf O O O Hf Hf O O O O Hf O O O O O O Hf Hf O Hf O Hf O O Hf O O Hf Hf O O Hf O Hf O Hf O Hf O Hf O O Hf O Hf O O Hf O O O O O O O Hf Hf O Rb Rb O O Ge O Ge O", "tags": "101011000000111100101101001100010011001110100001010111001011010010110110211222221212112212212221212111111112222111222112211211122212121221211211111111111", "positions_angstrom": [[9.387, 7.638, 10.603], [6.463, 9.793, 5.293], [5.347, 9.515, 12.474], [7.145, 3.904, 5.674], [6.358, 3.952, 12.924], [9.212, 0.935, 9.025], [5.062, 9.721, 6.131], [4.737, 3.018, 6.217], [2.286, 0.317, 6.211], [1.471, 7.931, 7.48], [6.609, 5.971, 8.566], [3.157, 4.156, 7.947], [2.533, 5.558, 11.837], [8.491, 6.267, 10.79], [9.524, 10.214, 10.05], [4.062, 5.316, 12.344], [5.326, 6.929, 8.192], [5.747, 4.28, 6.409], [2.159, 7.128, 11.746], [3.699, 2.698, 7.407], [10.056, 9.073, 11.068], [0.791, 9.132, 15.105], [3.79, 0.089, 5.575], [4.797, 3.87, 12.514], [8.681, 3.822, 6.242], [6.807, 9.943, 8.56], [9.77, 9.368, 12.638], [3.753, 8.654, 10.401], [4.597, 8.189, 6.021], [6.177, 4.528, 7.96], [0.676, 4.201, 8.586], [4.018, 2.088, 10.146], [8.748, 3.639, 7.862], [8.982, 10.395, 5.354], [1.502, 4.699, 12.713], [7.0, 6.169, 10.103], [1.889, 9.407, 6.922], [8.011, 6.479, 7.845], [9.669, 2.309, 9.801], [7.596, 0.856, 8.847], [2.15, 4.045, 9.219], [4.516, 2.015, 8.626], [3.953, 2.999, 13.576], [9.978, 0.842, 7.57], [9.97, 1.032, 5.954], [5.452, 10.163, 7.67], [8.366, 7.775, 5.531], [2.443, 2.61, 10.017], [2.732, 6.909, 7.227], [1.485, 7.871, 9.109], [0.962, 0.732, 5.346], [1.18, 9.337, 11.056], [4.807, 3.15, 11.048], [2.206, 8.202, 10.528], [9.45, 2.54, 5.595], [2.49, 1.681, 7.084], [1.393, 0.116, 17.251], [7.912, 9.303, 5.872], [4.907, 9.666, 10.915], [6.252, 9.422, 10.003], [9.066, 6.73, 6.586], [5.09, 10.119, 13.976], [4.341, 6.862, 6.882], [4.889, 5.607, 5.977], [1.476, 9.132, 16.593], [9.337, 5.275, 5.904], [9.701, 3.81, 9.149], [4.186, 0.628, 10.805], [0.046, 7.358, 6.916], [2.47, 5.196, 10.257], [9.288, 4.951, 10.223], [7.828, 9.237, 7.506], [9.534, 9.383, 21.167], [6.813, 5.995, 14.742], [4.195, 5.898, 18.931], [0.147, 0.634, 20.888], [6.865, 7.633, 22.258], [5.714, 2.383, 22.697], [4.274, 2.381, 21.178], [2.906, 9.375, 22.64], [6.799, 5.422, 18.414], [0.462, 5.884, 22.703], [1.213, 5.584, 15.893], [5.714, 5.887, 22.697], [1.636, 2.526, 18.19], [1.494, 5.884, 18.732], [6.866, 4.134, 22.263], [2.905, 5.878, 22.651], [3.942, 0.829, 16.857], [0.147, 4.132, 20.891], [9.531, 2.384, 21.17], [2.798, 7.284, 18.61], [2.869, 0.632, 20.692], [5.394, 4.131, 20.881], [2.906, 2.374, 22.656], [8.951, 4.106, 13.996], [9.533, 5.884, 21.166], [9.11, 1.076, 16.798], [0.462, 2.381, 22.707], [5.513, 8.975, 15.098], [4.223, 2.432, 19.094], [3.916, 9.359, 18.974], [9.682, 4.184, 17.089], [4.476, 1.995, 15.221], [5.203, 4.037, 18.27], [5.981, 0.952, 14.423], [8.326, 4.078, 18.602], [5.396, 7.63, 20.872], [4.277, 5.88, 21.177], [2.872, 7.619, 20.692], [8.153, 2.387, 22.635], [7.797, 7.436, 18.618], [3.63, 0.226, 14.245], [6.414, 0.088, 17.658], [1.614, 7.629, 22.277], [1.612, 4.128, 22.283], [8.122, 4.133, 20.678], [0.818, 8.07, 17.644], [0.37, 4.732, 14.354], [8.122, 0.638, 20.678], [6.863, 0.634, 22.261], [8.7, 7.119, 16.849], [2.81, 1.063, 18.538], [8.153, 9.384, 22.628], [0.134, 2.337, 16.94], [8.443, 8.898, 14.757], [4.893, 9.514, 17.156], [2.87, 4.121, 20.699], [0.463, 9.381, 22.704], [4.279, 9.38, 21.169], [9.261, 5.969, 19.084], [1.614, 0.629, 22.279], [6.859, 2.771, 18.353], [0.15, 7.634, 20.883], [0.1, 6.132, 17.393], [5.714, 9.383, 22.691], [8.154, 5.887, 22.63], [8.696, 9.305, 18.921], [8.124, 7.631, 20.676], [10.194, 6.701, 13.981], [3.02, 8.473, 16.72], [5.392, 0.633, 20.876], [8.066, 0.722, 18.439], [7.156, 7.693, 15.579], [4.828, 3.554, 16.43], [8.606, 1.264, 14.037], [1.623, 1.288, 12.718], [0.676, 2.82, 15.097], [6.216, 7.912, 17.404], [7.585, 5.038, 13.526], [8.109, 6.196, 12.333], [9.999, 8.387, 14.137], [9.394, 2.337, 19.062]]}, "structure_after_r2SCAN": {"cell_angstrom": [10.5, 10.5, 28.0], "elements": "O O O O O Si Si O Si Si Si O Si Si O O O Si O Si Si O O Si Si Si O O O O O Si O O O O O O O O Si O O O Si O O O O O O O O Si O O O Si Si O Si Si Si O Si O Si O O O O O Hf O O O Hf O Hf O O O O O O O Hf O O O Hf Hf O O O O Hf O O O O O O Hf Hf O Hf O Hf O O Hf O O Hf Hf O O Hf O Hf O Hf O Hf O Hf O O Hf O Hf O O Hf O O O O O O O Hf Hf O Rb Rb O O Ge O Ge O", "tags": "101011000000111100101101001100010011001110100001010111001011010010110110211222221212112212212221212111111112222111222112211211122212121221211211111111111", "positions_angstrom": [[9.387, 7.601, 10.555], [6.463, 9.793, 5.293], [5.321, 9.554, 12.473], [7.145, 3.904, 5.674], [6.299, 3.966, 12.914], [9.199, 0.932, 9.016], [5.062, 9.721, 6.131], [4.737, 3.018, 6.217], [2.286, 0.317, 6.211], [1.471, 7.931, 7.48], [6.609, 5.971, 8.566], [3.157, 4.156, 7.947], [2.492, 5.587, 11.849], [8.48, 6.248, 10.785], [9.481, 10.177, 9.999], [4.024, 5.359, 12.348], [5.326, 6.929, 8.192], [5.747, 4.28, 6.409], [2.127, 7.157, 11.739], [3.699, 2.698, 7.407], [10.004, 9.049, 11.036], [0.593, 9.21, 15.021], [3.79, 0.089, 5.575], [4.738, 3.901, 12.501], [8.681, 3.822, 6.242], [6.807, 9.943, 8.56], [9.64, 9.332, 12.582], [3.718, 8.705, 10.404], [4.597, 8.189, 6.021], [6.177, 4.528, 7.96], [0.676, 4.201, 8.586], [4.009, 2.115, 10.144], [8.748, 3.639, 7.862], [8.982, 10.395, 5.354], [1.448, 4.752, 12.732], [6.992, 6.166, 10.098], [1.889, 9.407, 6.922], [8.011, 6.479, 7.845], [9.67, 2.294, 9.796], [7.583, 0.87, 8.824], [2.149, 4.056, 9.222], [4.516, 2.015, 8.626], [3.859, 3.016, 13.512], [9.978, 0.842, 7.57], [9.97, 1.032, 5.954], [5.452, 10.163, 7.67], [8.366, 7.775, 5.531], [2.43, 2.614, 10.0], [2.732, 6.909, 7.227], [1.48, 7.904, 9.104], [0.962, 0.732, 5.346], [1.122, 9.351, 11.056], [4.778, 3.213, 11.015], [2.176, 8.238, 10.536], [9.45, 2.54, 5.595], [2.49, 1.681, 7.084], [1.155, 0.118, 17.208], [7.912, 9.303, 5.872], [4.891, 9.698, 10.915], [6.238, 9.44, 10.003], [9.066, 6.73, 6.586], [4.95, 10.158, 13.956], [4.341, 6.862, 6.882], [4.889, 5.607, 5.977], [1.25, 9.154, 16.52], [9.337, 5.275, 5.904], [9.703, 3.799, 9.149], [4.196, 0.667, 10.807], [0.046, 7.358, 6.916], [2.444, 5.205, 10.267], [9.266, 4.923, 10.223], [7.828, 9.237, 7.506], [9.205, 9.4, 21.133], [6.704, 6.023, 14.696], [3.872, 5.915, 18.879], [-0.182, 0.651, 20.854], [6.536, 7.65, 22.224], [5.385, 2.4, 22.663], [3.945, 2.398, 21.144], [2.577, 9.392, 22.606], [6.495, 5.454, 18.389], [0.133, 5.901, 22.669], [1.035, 5.542, 15.962], [5.385, 5.904, 22.663], [1.33, 2.507, 18.216], [1.146, 5.959, 18.784], [6.537, 4.151, 22.229], [2.576, 5.895, 22.617], [3.688, 0.84, 16.794], [-0.182, 4.149, 20.857], [9.202, 2.401, 21.136], [2.493, 7.305, 18.576], [2.54, 0.649, 20.658], [5.065, 4.148, 20.848], [2.576, 2.391, 22.622], [8.864, 4.116, 13.993], [9.204, 5.901, 21.132], [8.864, 1.056, 16.767], [0.133, 2.398, 22.673], [5.308, 9.004, 15.074], [3.926, 2.451, 19.049], [3.617, 9.384, 18.931], [9.398, 4.195, 17.061], [4.272, 2.017, 15.203], [4.906, 4.06, 18.241], [5.819, 0.986, 14.46], [8.02, 4.095, 18.57], [5.066, 7.647, 20.838], [3.948, 5.897, 21.143], [2.543, 7.636, 20.658], [7.824, 2.404, 22.601], [7.498, 7.439, 18.595], [3.475, 0.254, 14.135], [6.139, 0.103, 17.655], [1.285, 7.646, 22.243], [1.283, 4.146, 22.249], [7.793, 4.15, 20.644], [0.558, 8.07, 17.521], [0.287, 4.733, 14.371], [7.793, 0.655, 20.644], [6.534, 0.651, 22.227], [8.441, 7.155, 16.83], [2.546, 1.068, 18.506], [7.824, 9.401, 22.594], [-0.14, 2.352, 16.943], [8.244, 8.881, 14.682], [4.63, 9.519, 17.131], [2.54, 4.138, 20.665], [0.134, 9.398, 22.67], [3.95, 9.397, 21.135], [8.955, 5.979, 19.045], [1.285, 0.646, 22.245], [6.55, 2.804, 18.295], [-0.179, 7.651, 20.849], [-0.182, 6.138, 17.378], [5.385, 9.4, 22.657], [7.825, 5.904, 22.596], [8.421, 9.316, 18.9], [7.795, 7.648, 20.642], [10.083, 6.708, 14.023], [2.779, 8.491, 16.648], [5.063, 0.65, 20.842], [7.805, 0.716, 18.407], [6.94, 7.728, 15.552], [4.553, 3.592, 16.388], [8.434, 1.259, 13.99], [1.457, 1.314, 12.696], [0.52, 2.818, 15.111], [5.951, 7.928, 17.362], [7.516, 5.062, 13.518], [8.086, 6.197, 12.321], [9.82, 8.388, 14.107], [9.087, 2.359, 19.02]]}, "run_times": ["melt and quench of 2 cells with the learned potential PET-MAD, 64 runs (153 atoms): 1,929 to 5,661 s each on 4 vCPUs (AMD EPYC, Intel Xeon).", "r²SCAN relaxation, 128 runs (153 atoms): 96 to 841 s each on 16 vCPUs (AMD EPYC, Intel Xeon).", "HSE06 single point, 4 runs (153 atoms): 446 to 728 s each on 16 vCPUs (AMD EPYC, Intel Xeon)."]}